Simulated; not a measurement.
{"formula": "C13H10Cl2N2PdS", "space_group": "P-1", "property": "relaxed structure and formation energy", "method": {"name": "r²SCAN+rVV10", "program": "dft", "known_error": "On molecular and organic crystals with hydrogen in our tests, none with a Hubbard U, it put 14 formation energies 0.1 eV per atom below their measured enthalpies, and made volumes 5% too small, on average. Its competing phases and elements may have used any of our builds. Put on one zero, their energies agreed within 0.13 meV per atom in nine of ten, but about one magnetic run in fifty ended in another state."}, "notes": ["The hull is built from a list of measured and predicted phases of these elements, in the same method. Most of those were relaxed by a learned potential and then loosely by DFT, which in a few left the potential's cell as it was.", "In our tests the cohesive energies of 22 transition metals missed by 0.4 eV per atom on average, and a compound carries its elements' errors in proportion.", "The formation energy leaves out zero-point energy, which matters with so much hydrogen.", "The cohesive energy is relative to free atoms, and not to free molecules.", "An organic compound can lie far above the hull and still keep, since its bonds change only over high barriers.", "The groups are judged by their atoms' distances, and leave out bonds to metals.", "A label such as N1 counts that element's sites, in the structure's order.", "Our list of phases has no other structure of this formula, so none was compared."], "caution": "Some of these results are doubtful; see the notes after them.", "structure": {"cell": {"a": 7.151, "b": 8.648, "c": 11.021, "alpha": 105.06, "beta": 92.83, "gamma": 96.59}, "sites": [["N", "2i", 0.2247, 0.0881, 0.0074], ["N", "2i", 0.266, 0.9444, 0.9716], ["H", "2i", 0.0844, 0.4449, 0.3623], ["H", "2i", 0.0894, 0.4602, 0.8413], ["H", "2i", 0.1406, 0.3704, 0.135], ["H", "2i", 0.179, 0.9699, 0.3845], ["H", "2i", 0.2311, 0.3703, 0.9359], ["H", "2i", 0.2623, 0.0942, 0.7865], ["H", "2i", 0.2902, 0.3665, 0.7809], ["H", "2i", 0.3322, 0.9744, 0.5664], ["H", "2i", 0.41, 0.6951, 0.5019], ["H", "2i", 0.4378, 0.5394, 0.6615], ["Pd", "2i", 0.2784, 0.8125, 0.0935], ["C", "2i", 0.1151, 0.325, 0.3159], ["C", "2i", 0.1286, 0.2104, 0.3831], ["C", "2i", 0.1446, 0.2826, 0.1891], ["C", "2i", 0.1706, 0.055, 0.3284], ["C", "2i", 0.1882, 0.1281, 0.1323], ["C", "2i", 0.2019, 0.012, 0.2022], ["C", "2i", 0.2313, 0.4362, 0.8639], ["C", "2i", 0.3006, 0.9734, 0.7576], ["C", "2i", 0.3087, 0.884, 0.8464], ["C", "2i", 0.3379, 0.9047, 0.6349], ["C", "2i", 0.3594, 0.7273, 0.8113], ["C", "2i", 0.3829, 0.7475, 0.599], ["C", "2i", 0.3961, 0.6595, 0.6874], ["S", "2i", 0.3909, 0.6212, 0.9278], ["Cl", "2i", 0.0928, 0.2624, 0.5424], ["Cl", "2i", 0.3049, 0.6844, 0.2515]], "relaxed_in": "r²SCAN+rVV10", "before_relaxation": {"source": "a measured one from the Crystallography Open Database", "space_group": "P-1", "cell": {"a": 7.369, "b": 8.716, "c": 10.981, "alpha": 105.4, "beta": 92.89, "gamma": 95.95}, "sites": [["N", "2i", 0.2271, 0.086, 0.0042], ["N", "2i", 0.2692, 0.9446, 0.9703], ["H", "2i", 0.0875, 0.4222, 0.3527], ["H", "2i", 0.1134, 0.4767, 0.8508], ["H", "2i", 0.1395, 0.3519, 0.1392], ["H", "2i", 0.1742, 0.9825, 0.3737], ["H", "2i", 0.2278, 0.3861, 0.9272], ["H", "2i", 0.2704, 0.0737, 0.7785], ["H", "2i", 0.2711, 0.3837, 0.7884], ["H", "2i", 0.3334, 0.9583, 0.5735], ["H", "2i", 0.4086, 0.7025, 0.5153], ["H", "2i", 0.4338, 0.559, 0.6629], ["Pd", "2i", 0.2801, 0.8157, 0.0918], ["C", "2i", 0.1158, 0.3202, 0.313], ["C", "2i", 0.1272, 0.2083, 0.3788], ["C", "2i", 0.1471, 0.2784, 0.1866], ["C", "2i", 0.1687, 0.0552, 0.3254], ["C", "2i", 0.1902, 0.1263, 0.1307], ["C", "2i", 0.2021, 0.0122, 0.199], ["C", "2i", 0.2326, 0.4472, 0.8662], ["C", "2i", 0.3018, 0.9699, 0.7554], ["C", "2i", 0.3113, 0.883, 0.8433], ["C", "2i", 0.3396, 0.9008, 0.6335], ["C", "2i", 0.3625, 0.7298, 0.81], ["C", "2i", 0.386, 0.7483, 0.5989], ["C", "2i", 0.3998, 0.662, 0.6866], ["S", "2i", 0.3925, 0.6248, 0.9262], ["Cl", "2i", 0.0884, 0.2607, 0.5379], ["Cl", "2i", 0.294, 0.6848, 0.2454]]}}, "values": {"formation_energy_eV_per_atom": -0.001, "energy_above_hull_meV_per_atom": 346, "cohesive_energy_eV_per_atom": 4.94, "band_gap_eV": 1.62, "gap_is_direct": true, "least_direct_gap_eV": 1.62, "density_g_per_cm3": 2.06, "volume_Å3_per_atom": 11.23, "magnetic_order": "none", "covalent_groups_of_non_metals_per_formula_unit": {"C13H10ClN2S": 1}, "dimensions_of_bonding": 0, "is_polar": false, "nearest_neighbours_Å": {"H–C": 1.08, "N–N": 1.28, "N–C": 1.37, "C–C": 1.38, "C–Cl": 1.73, "C–S": 1.78, "Pd–C": 1.98, "Pd–Cl": 2.31}, "neighbours": {"N1": "1 N at 1.28 Å and 1 C at 1.37 Å (N–N–C 112°)", "N2": "1 N at 1.28 Å, 1 C at 1.41 Å (N–N–C 119°) and 1 Pd at 1.98 Å", "H1, H2, H3, H4, H5, H6, H7, H8, H9 and H10": "1 C at 1.08 to 1.09 Å", "Pd": "1 C at 1.98 Å, 1 N at 1.98 Å (C–Pd–N 80°), 1 Cl at 2.31 Å and 1 S at 2.37 Å [PdCNClS square, angles 80 to 99°]", "C1, C3, C4, C8, C10, C12 and C13": "1 H at 1.08 Å and 2 C at 1.38 to 1.40 Å (C–C–C 118 to 121°)", "C2": "2 C at 1.39 and 1.40 Å (123° apart) and 1 Cl at 1.73 Å", "C5 and C9": "1 N at 1.37 to 1.41 Å and 2 C at 1.40 to 1.42 Å", "C6": "2 C at 1.38 and 1.42 Å (118° apart) and 1 Pd at 1.98 Å", "C7": "3 H at 1.09 Å and 1 S at 1.81 Å", "C11": "2 C at 1.39 and 1.40 Å (120° apart) and 1 S at 1.78 Å", "S": "2 C at 1.78 and 1.81 Å (102° apart) and 1 Pd at 2.37 Å", "Cl1": "1 C at 1.73 Å", "Cl2": "1 Pd at 2.31 Å"}, "lowest_mixture_of_other_formulas": [{"formula": "C", "share_of_atoms": 0.431}, {"formula": "NH4Cl", "space_group": "P-43m", "share_of_atoms": 0.414, "formation_energy_eV_per_atom": -0.706, "structure_is_from": "the Materials Project"}, {"formula": "CH4", "space_group": "I-43m", "share_of_atoms": 0.086, "formation_energy_eV_per_atom": -0.258, "structure_is_from": "the Materials Project"}, {"formula": "PdS", "space_group": "P4_2/m", "share_of_atoms": 0.069, "formation_energy_eV_per_atom": -0.469, "structure_is_from": "the Materials Project"}], "energy_above_that_mixture_meV_per_atom": 346}, "measured": ["Measured at 298 K: a = 7.369 Å, b = 8.716 Å, c = 10.981 Å, α = 105.40°, β = 92.89° and γ = 95.95° (Singh et al., Crystal Growth & Design, 2011; COD 4500230). The relaxed volume is 3.3% smaller. In the measured cell, the relaxed fractional coordinates put every atom but H within 0.11 Å of its measured place, and every H within 0.22 Å. A measured place of H is often rough, above all where it was found with X-rays, which hardly see H and put it too near the atom that it is bonded to."], "notes_on_the_results": {"notes": ["DFT reaches this structure both by itself and after a learned potential has taken the relaxation's first steps. No distortion of lower symmetry was looked for, except any that an order of spins or orbitals brings, so the crystal may be unstable against one.", "The strongest bonds, judged by their lengths, form separate PdC₁₃N₂H₁₀SCl₂ groups, and the shortest contact between those is H–H at 2.22 Å. Between atoms other than H it is C–C at 3.30 Å.", "The formation energy is relative to N₂ molecules, H₂ molecules, fcc Pd (ferromagnetic in r²SCAN+rVV10, unlike the real metal; the moments lower that metal by about 10 meV per Pd atom), graphite, orthorhombic S₈ and Cl₂ molecules.", "No moments survive from a start with parallel spins.", "The band gap is direct, at the zone-boundary point k = (0, 0.5, 0). The valence bands are as high at a point near k = (−0.12, 0.27, 0.16), to within 0.01 eV. Here k is in the reciprocal axes of the conventional cell.", "In our tests on crystals of molecules, so narrow a gap in r²SCAN+rVV10 was typically 25 to 40% narrower than HSE06's."]}, "run_times": {"relaxation_and_ground_state": ["The learned potential PET-MAD, first guess at the structure, which DFT may not use (58 atoms): 27 s on 4 vCPUs (Intel Xeon).", "r²SCAN+rVV10 single point, 2 runs (58 atoms, 18 k-points, spin-polarised): 19 to 40 s each on 16 vCPUs (Intel Xeon).", "r²SCAN+rVV10 relaxation, 5 runs (58 atoms): from 20 s (18 k-points, 2 steps) to 76 s (18 k-points, 15 steps) on 16 vCPUs (Intel Xeon), summing to 3.4 min.", "r²SCAN+rVV10 single point with band energies, 3 runs (58 atoms, 18 k-points): from 23 s (bands at 30 k-points) to 43 s (bands at 53 k-points) on 16 vCPUs (Intel Xeon), summing to 1.8 min.", "Together these used 1.7 vCPU-hours."]}}